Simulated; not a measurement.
{"formula": "Ge0.875Ag0.125S", "space_group": "Pnma", "property": "random alloy", "of": {"alloy": "Ge1-xAgxS", "x": 0.125}, "method": {"name": "r²SCAN+rVV10 on a special quasirandom cell of 64 atoms, at 0 K and without the entropy of mixing", "program": "The DFT code, and icet 4.0 for the arrangement", "known_error": "We have no test on such alloys, and in our tests on eight alloys of two metals, the mixing energy missed the measured or fitted one by 17 meV per atom on average, and by 48 in Cu–Au."}, "notes": ["The cell holds only 4 Ag atoms, so it is a rough stand-in for a random alloy.", "The distances are means over each shared site's 3 nearest atoms."], "caution": "Some of these results are doubtful; see the notes after them.", "structure": {"cell": {"a": 10.216, "b": 3.577, "c": 4.521}, "sites": [[{"Ge": 0.875, "Ag": 0.125}, "4c", 0.1156, 0.25, 0.1305], ["S", "4c", 0.3463, 0.25, 0.9763]], "relaxed_in": "r²SCAN+rVV10", "starting_structure": "one between the relaxed GeS and AgS, both begun in the structure of GeS, which is a measured one from the Crystallography Open Database"}, "values": {"mixing_energy_meV_per_atom": 24.9, "interaction_parameter_eV_per_shared_site": 0.456, "formation_energy_eV_per_atom": -0.223, "net_spin_moment_μB_per_atom": 0.0, "density_g_per_cm3": 4.39, "volume_Å3_per_atom": 20.63, "volume_above_vegards_law_percent": -0.1, "mean_nearest_neighbour_distances_Å": {"Ge–S": 2.4, "Ag–S": 2.64}}, "ground_state": {"method": "r²SCAN+rVV10", "program": "dft", "energy_above_hull_meV_per_atom": 77}, "notes_on_the_results": {"notes": ["The cell has no gap in r²SCAN+rVV10, so HSE06 wasn't run.", "AgS relaxes far from this structure, into space group Fm-3m, and the mixing energy and Vegard's law are taken from that form.", "By a learned potential, AgS would distort in this structure and gain 68 meV per atom. Its energy and volume leave that out, while the alloy's cell was free to distort, so the mixing energy may be too low, and the departure from Vegard's law may be the distortion's.", "Among measured and predicted phases the hull is of GeS2 (I-42d), Ge and Ag, and lies 52 meV per atom below those end members.", "The mixing energy takes the end members on the cell's own k-points, and would be 24.9 meV per atom with them on their usual meshes. In our tests on small cells of metals, the k-points left errors of up to 4 meV per atom in the mixing energy.", "Neither end member was found to have moments, and the cell was started with parallel spins on Ag. Another cell, which was started without spin, gave a mixing energy of 24.9 meV per atom, at x = 0.125. No other start was tried, so a lower state may exist.", "The cell ended with next to no moment.", "The structure is the supercell's average, in GeS's symmetry, and the atoms lie up to 0.69 Å from its sites. A learned potential took the relaxation's first steps, and DFT finished it.", "The formation energy is relative to diamond Ge, fcc Ag and orthorhombic S₈."]}, "run_times": {"this_property": ["r²SCAN+rVV10 single point (8 atoms, 60 k-points, spin-polarised): 9 s on 4 vCPUs (Intel Xeon 6975P-C).", "r²SCAN+rVV10 relaxation, 2 runs (8 atoms): 16 s (60 k-points, 9 steps) and 24 s (240 k-points, 7 steps) on 4 vCPUs (Intel Xeon 6975P-C).", "r²SCAN+rVV10 single point with band energies, 2 runs (8 atoms, 60 k-points): 5 s (bands at 14 k-points) and 10 s (bands at 100 k-points) on 4 vCPUs (Intel Xeon 6975P-C).", "The learned potential PET-MAD, first guess at the structure, which DFT may not use (8 atoms): 17 s on 4 vCPUs (AMD EPYC).", "r²SCAN+rVV10 single point, 10 runs: from 8 s (8 atoms, 240 k-points, light settings) to 16 s (8 atoms, 560 k-points) on 4 vCPUs (AMD EPYC), summing to 2.0 min.", "r²SCAN+rVV10 single point, 4 runs: from 10 s (8 atoms, 768 k-points) to 3.9 min (64 atoms, 96 k-points) on 16 vCPUs (AMD EPYC), summing to 7.8 min.", "r²SCAN+rVV10 relaxation, 10 runs: from 9 s (8 atoms, 270 k-points, 6 steps) to 3.7 min (64 atoms, 36 k-points, spin-polarised, 2 steps) on 16 vCPUs (AMD EPYC), summing to 10 min.", "r²SCAN+rVV10 relaxation (8 atoms, 100 k-points, 3 steps): 11 s on 4 vCPUs (AMD EPYC).", "r²SCAN+rVV10 single point with band energies (2 atoms, 1,296 k-points, bands at 870 k-points): 9 s on 4 vCPUs (AMD EPYC).", "The learned potential PET-OMat, relaxations of the shaken end members, with the choice of their supercell (64 atoms): 2.2 min on 4 vCPUs (AMD EPYC).", "icet and the learned potential PET-OMat, search for a special quasirandom structure, and its relaxation to start DFT from (64 atoms): 47 s on 4 vCPUs (AMD EPYC).", "r²SCAN+rVV10 relaxation, unconverged, 7 runs (64 atoms, 36 k-points): from 3.9 min (7 steps) to 12 min (spin-polarised, 6 steps) on 16 vCPUs (AMD EPYC), summing to 54 min.", "Together these used 20 vCPU-hours.", "Its runs, timed or not, include those on its pure end members."]}}